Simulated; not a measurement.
{"formula": "SrWO4", "space_group": "I4_1/a", "property": "the optical frequencies, with the atoms that move in each", "method": {"name": "lattice dynamics at Γ, starting from the crystal as relaxed in RPBE", "program": "our DFT code", "run_in": "RPBE", "as_run": ["Our DFT code calculated the vibrations at Γ by perturbation theory in RPBE, for the relaxed crystal."], "in_general": "The harmonic frequencies at the zone centre of the primitive cell are calculated in the ground state's own method and magnetic order, for a metal or an insulator. They leave out the longitudinal shift, anharmonicity and the rest of the zone, so they can't show that a crystal is stable. Against 15 or more crystals' measurements, r²SCAN's and HSE06's highest frequency was typically 2 or 3% off, more if soft. Our DFT code gives the force constants, or VASP the forces on displaced atoms, from which our own scripts take them. The scripts impose the crystal's symmetry and the acoustic sum rule, and find the modes."}, "notes": ["Our DFT code calculated the vibrations at Γ by perturbation theory in RPBE, for the relaxed crystal."], "structure": {"origin_choice": 2, "cell": {"a": 5.571, "c": 12.424}, "sites": [["Sr", "4a", 0, 0.25, 0.125], ["W", "4b", 0, 0.25, 0.625], ["O", "16f", 0.1299, 0.0131, 0.7049]], "relaxed_in": "RPBE", "starting_structure": "a calculated one from the Materials Project"}, "values": {"lowest_optical_vibration_at_Γ_in_cm⁻¹": 76, "highest_vibration_at_Γ_without_the_longitudinal_shift_in_cm⁻¹": 891}, "notes_on_the_results": {"notes": ["Optical vibrations at Γ in cm⁻¹, each with the element that has the largest share of its kinetic energy: 76 (81% W), 88 (×2, 64% W), 104 (×2, 82% Sr), 106 (73% Sr), 110 (×2, 74% Sr), 126 (96% Sr), 131 (×2, 99% O), 166 (100% O), 197 (×2, 95% O), 231 (100% O), 252 (89% O), 285 (×2, 87% O), 306 (99% O), 312 (100% O), 352 (×2, 94% O), 352 (97% O), 374 (100% O), 378 (99% O), 764 (×2, 88% O), 766 (89% O), 771 (×2, 87% O), 806 (87% O), 890 (100% O), 891 (100% O). In a polar crystal these are the transverse frequencies.", "Each element's frequency in cm⁻¹, if one of its atoms moved in every primitive cell, all in step, with the other atoms held, as a root mean square over sites and directions: Sr 105, W 293 and O 498. The root mean square of all the frequencies at Γ, with the three acoustic ones as zero, is 426 cm⁻¹."]}, "run_times": {"this_calculation": ["Our DFT code, RPBE DFPT Γ-point phonons with their ground state (12 atoms, 4×4×4 k-mesh): 7 s on 16 vCPUs (AMD EPYC)."]}}